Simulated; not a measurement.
{"formula": "Cs2Ge4O9", "space_group": "P6_3/m", "property": "electric field gradients and quadrupole couplings", "method": {"name": "r²SCAN", "program": "dft", "known_error": "In our tests on 74 crystals, 83 quadrupole couplings of various elements lay typically 10% from the measured ones, and within 25% four times in five, though small ones can be far off."}, "notes": ["The gradients are for atoms at rest. Vzz is the tensor's principal value of largest size. A coupling is the size of eQVzz/h, for the isotope's tabulated quadrupole moment Q (Stone, IAEA, INDC(NDS)-0833, 2021). A site's number counts its element's sites in the structure's order.", "The remaining notes are on the crystal's structure and ground state.", "The gap in r²SCAN is typically 20 to 30% too narrow, by our tests."], "values": {"sites": {"Cs": {"Vzz_1e21_V_per_m2": 12.8, "asymmetry": 0.0, "isotope": "133Cs", "quadrupole_coupling_size_MHz": 1.06, "highest_NQR_line_MHz": 0.227}, "Ge1": {"Vzz_1e21_V_per_m2": -1.46, "asymmetry": 0.0, "isotope": "73Ge", "quadrupole_coupling_size_MHz": 6.9, "highest_NQR_line_MHz": 1.15}, "Ge2": {"Vzz_1e21_V_per_m2": 9.67, "asymmetry": 0.63, "isotope": "73Ge", "quadrupole_coupling_size_MHz": 45.8, "highest_NQR_line_MHz": 7.38}, "O1": {"Vzz_1e21_V_per_m2": 11.9, "asymmetry": 0.45, "Vzz_axis": "at right angles to c", "isotope": "17O", "quadrupole_coupling_size_MHz": 7.4, "highest_NQR_line_MHz": 2.14}, "O2": {"Vzz_1e21_V_per_m2": 12.9, "asymmetry": 0.31, "Vzz_axis": "towards a neighbouring Ge", "isotope": "17O", "quadrupole_coupling_size_MHz": 7.96, "highest_NQR_line_MHz": 2.34}}}, "structure": {"cell": {"a": 7.143, "c": 10.168}, "sites": [["Cs", "4f", "1/3", "2/3", 0.0572], ["Ge", "2b", 0, 0, 0], ["Ge", "6h", 0.3632, 0.142, 0.25], ["O", "6h", 0.4983, 0.4281, 0.25], ["O", "12i", 0.0285, 0.7959, 0.604]], "relaxed_in": "r²SCAN", "starting_structure": "a guess, made by putting other elements into another crystal's structure, and relaxing or resizing it with learned potentials"}, "ground_state": {"method": "r²SCAN", "program": "dft", "energy_above_hull_meV_per_atom": 0, "magnetic_order": "none"}, "notes_on_the_results": {"notes": ["By Löwdin's projections, O1's p orbital along the axis of Vzz holds 1.49 electrons, and the two across it 1.78 each on average; O2's p orbital along the axis of Vzz holds 1.48 electrons, and the two across it 1.78 each on average. These counts move charge from anions to cations, so they compare only between sites with like neighbours, and to about 0.03 electron. In our tests such counts followed large changes of a gradient, but not always those of about 10%."]}, "run_times": {"this_property": ["r²SCAN single point with electric field gradients (30 atoms, 108 k-points): 10 s on 16 vCPUs (Intel Xeon).", "r²SCAN single point (30 atoms, 108 k-points): 14 s on 16 vCPUs (Intel Xeon).", "Together these used 6.4 vCPU-minutes."]}}